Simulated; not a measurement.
{"formula": "GaBr3", "space_group": "P2_1/c", "property": "band gap", "method": {"name": "HSE06, without phonons or spin–orbit coupling, but for the values that name the coupling", "program": "dft", "known_error": "In our tests on crystals of molecules or rare-gas atoms, HSE06's gap was 2 to 4.6 eV narrower than our G₀W₀'s and 3.8 narrower than one measured band gap, though 0.3 above one edge of absorption."}, "notes": ["Coordinates of k are in the reciprocal axes of the conventional cell."], "caution": "The crystal's structure or ground state is in some doubt; see the notes after the results.", "structure": {"cell": {"a": 8.793, "b": 5.536, "c": 10.9, "beta": 107.8}, "sites": [["Ga", "4e", 0.2019, 0.0016, 0.0498], ["Br", "4e", 0.0008, 0.7271, 0.3831], ["Br", "4e", 0.3307, 0.2447, 0.4516], ["Br", "4e", 0.3318, 0.7506, 0.712]], "relaxed_in": "r²SCAN+rVV10", "starting_structure": "a measured one from the Crystallography Open Database"}, "values": {"band_gap_eV": 4.45, "gap_type": "direct", "valence_top_at": "Γ", "conduction_bottom_at": "Γ", "least_direct_gap_eV": 4.45, "band_gap_with_spin_orbit_eV": 4.36}, "ground_state": {"method": "r²SCAN+rVV10", "program": "dft", "energy_above_hull_meV_per_atom": 0, "band_gap_eV": 3.68, "magnetic_order": "none"}, "notes_on_the_results": {"notes": ["The valence bands are as high at a point near k = (0.3, 0.36, 0.35), to within 0.01 eV.", "The gap with spin–orbit coupling is HSE06's, less the 0.09 eV that the coupling takes from the gap in r²SCAN on this structure.", "The remaining notes are on the crystal's structure and ground state.", "Only estimates put some other structures of this formula higher, so one may still be lower. They rest partly on a stored DFT result in the DFT code's r²SCAN+D4, shifted by a fit to the scale of the DFT code's r²SCAN+rVV10, and partly on a structure that a learned potential relaxed, and DFT didn't."]}, "run_times": {"this_property": ["HSE06 single point with band energies (16 atoms, 12 k-points, bands at 8 k-points): 27 s on 16 vCPUs (AMD EPYC).", "r²SCAN single point (16 atoms, 24 k-points): 12 s on 4 vCPUs (AMD EPYC).", "r²SCAN single point (16 atoms, 80 k-points): 9 s on 16 vCPUs (AMD EPYC).", "r²SCAN single point with band energies, 3 runs (16 atoms, 24 k-points): from 7 s (bands at 30 k-points) to 13 s (bands at 73 k-points) on 16 vCPUs (AMD EPYC), summing to 29 s.", "r²SCAN+SOC single point with band energies (16 atoms, 24 k-points, with a search for the band edges over many further k-points): 23 s on 16 vCPUs (AMD EPYC).", "Together these used 24 vCPU-minutes.", "Of these, the runs added for a study of the band edges with spin–orbit coupling (methods run: r²SCAN, r²SCAN+SOC) used 17 vCPU-minutes.", "A calculation may also rest on runs that weren't added for it."]}}